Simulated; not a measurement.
{"formula": "Sr2ZnSb2", "space_group": "Cmc2_1", "property": "Raman spectrum", "method": {"name": "harmonic modes at Γ, from force constants by displacements in r²SCAN+rVV10, and Born charges and Raman tensors by perturbation theory in r²SCAN, with Placzek's formula for a powder's areas at 532 nm and 300 K, off resonance", "program": "The DFT code, with our own scripts for the modes, their symmetries and their areas", "known_error": "In our tests on 40 insulators, half of 110 measured Raman lines were met within 1.4%, and nine in ten within 7%; the line of largest area was the one that is measured strongest in 8 of 10 crystals (whose spectra we took from memory), and no efficiency was set against a measured one."}, "notes": ["Strongest means of largest area. Widths aren't calculated, and a narrow line may stand taller.", "Only a few kinds of bond are examined in naming a mode's motion, so it may also stretch others.", "Stability away from Γ wasn't calculated.", "The values leave out spin–orbit coupling.", "The remaining notes are on the crystal's structure and ground state.", "Without spin–orbit coupling, a narrow gap in r²SCAN+rVV10 of a compound of Sb, Te, Hg or Tl can be too wide as well as too narrow.", "With spin–orbit coupling a gap in r²SCAN+rVV10 is usually too narrow, so it needn't be nearer the real one than the gap without."], "caution": "Some of these results are doubtful; see the notes after them.", "structure": {"cell": {"a": 4.641, "b": 17.442, "c": 7.847}, "sites": [["Sr", "4a", 0, 0.0257, 0], ["Sr", "4a", 0, 0.2072, 0.3169], ["Zn", "4a", 0, 0.4117, 0.1493], ["Sb", "4a", 0, 0.1641, 0.7284], ["Sb", "4a", 0, 0.4339, 0.7873]], "relaxed_in": "r²SCAN+rVV10", "starting_structure": "a calculated one from the Open Quantum Materials Database"}, "values": {"lines_allowed_by_symmetry": 27, "strongest_line_cm-1": 111, "strongest_line_percent_of_area": 20, "strongest_line_efficiency_1e-9_per_cm_per_sr": 1900, "total_efficiency_1e-9_per_cm_per_sr": 9700, "lines": [{"frequency_cm-1": 60, "symmetry": "A2", "area_percent_of_strongest": 38, "kinetic_energy_and_motion": "Sb 51%, Sr 33%, Zn 16%"}, {"frequency_cm-1": 60, "symmetry": "A1", "area_percent_of_strongest": 42, "kinetic_energy_and_motion": "Zn 41%, Sb 40%, Sr 18%"}, {"frequency_cm-1": 64, "symmetry": "A1", "area_percent_of_strongest": 12, "kinetic_energy_and_motion": "Sb 47%, Sr 41%"}, {"frequency_cm-1": 65, "symmetry": "B2", "area_percent_of_strongest": "<1", "kinetic_energy_and_motion": "Sb 54%, Sr 37%"}, {"frequency_cm-1": 78, "symmetry": "A1", "area_percent_of_strongest": 46, "kinetic_energy_and_motion": "Sr 62%, Sb 19%, Zn 19%"}, {"frequency_cm-1": 81, "symmetry": "B2", "area_percent_of_strongest": 4, "kinetic_energy_and_motion": "Zn 67%, Sr 22%"}, {"frequency_cm-1": 82, "symmetry": "B1", "area_percent_of_strongest": 2, "kinetic_energy_and_motion": "Sb 50%, Sr 49%"}, {"frequency_cm-1": 87, "symmetry": "A1", "area_percent_of_strongest": 74, "kinetic_energy_and_motion": "Sr 49%, Zn 32%, Sb 18%; stretches Zn–Sb"}, {"frequency_cm-1": 93, "symmetry": "A2", "area_percent_of_strongest": "<1", "kinetic_energy_and_motion": "Sr 49%, Sb 32%, Zn 19%"}, {"frequency_cm-1": 99, "symmetry": "B1", "area_percent_of_strongest": 3, "kinetic_energy_and_motion": "Sr 52%, Zn 26%, Sb 22%"}, {"frequency_cm-1": 99, "symmetry": "B2", "area_percent_of_strongest": 8, "kinetic_energy_and_motion": "Sb 41%, Sr 40%, Zn 19%"}, {"frequency_cm-1": 111, "symmetry": "A1", "area_percent_of_strongest": 100, "kinetic_energy_and_motion": "Sb 77%, Sr 15%"}, {"frequency_cm-1": 113, "symmetry": "B2", "area_percent_of_strongest": 30, "kinetic_energy_and_motion": "Sb 66%, Sr 34%"}, {"frequency_cm-1": 119, "symmetry": "A2", "area_percent_of_strongest": "<1", "kinetic_energy_and_motion": "Sr 85%"}, {"frequency_cm-1": 121, "symmetry": "A2", "area_percent_of_strongest": 14, "kinetic_energy_and_motion": "Sb 71%, Sr 25%"}, {"frequency_cm-1": 123, "symmetry": "B2", "area_percent_of_strongest": "<1", "kinetic_energy_and_motion": "Sb 85%"}, {"frequency_cm-1": 126, "symmetry": "A1", "area_percent_of_strongest": 4, "kinetic_energy_and_motion": "Sr 46%, Sb 34%, Zn 20%"}, {"frequency_cm-1": 131, "symmetry": "B2", "area_percent_of_strongest": 14, "kinetic_energy_and_motion": "Sr 70%, Sb 30%"}, {"frequency_cm-1": 132, "symmetry": "A1", "area_percent_of_strongest": 13, "kinetic_energy_and_motion": "Sr 53%, Sb 45%"}, {"frequency_cm-1": 141, "symmetry": "A1", "area_percent_of_strongest": 45, "kinetic_energy_and_motion": "Sr 57%, Sb 41%"}, {"frequency_cm-1": 145, "symmetry": "B2", "area_percent_of_strongest": 3, "kinetic_energy_and_motion": "Sr 46%, Zn 31%, Sb 23%"}, {"frequency_cm-1": 148, "symmetry": "B1", "area_percent_of_strongest": 3, "kinetic_energy_and_motion": "Sb 49%, Sr 42%"}, {"frequency_cm-1": 148, "symmetry": "B2", "area_percent_of_strongest": 4, "kinetic_energy_and_motion": "Zn 48%, Sb 29%, Sr 23%; stretches Zn–Sb"}, {"frequency_cm-1": 160, "symmetry": "A2", "area_percent_of_strongest": 3, "kinetic_energy_and_motion": "Zn 61%, Sb 31%; stretches Zn–Sb"}, {"frequency_cm-1": 161, "symmetry": "A1", "area_percent_of_strongest": 32, "kinetic_energy_and_motion": "Zn 49%, Sb 29%, Sr 21%; stretches Zn–Sb"}, {"frequency_cm-1": 162, "symmetry": "B1", "area_percent_of_strongest": 4, "kinetic_energy_and_motion": "Zn 52%, Sb 28%, Sr 20%; stretches Zn–Sb"}, {"frequency_cm-1": 166, "symmetry": "B2", "area_percent_of_strongest": "<1", "kinetic_energy_and_motion": "Sr 83%"}], "optical_modes_by_where_symmetry_allows_them": {"Raman": "5A2", "Raman and infrared": "9A1 + 4B1 + 9B2"}, "mean_electronic_permittivity": 10.26}, "ground_state": {"method": "r²SCAN+rVV10", "program": "dft", "energy_above_hull_meV_per_atom": 23, "magnetic_order": "none"}, "notes_on_the_results": {"notes": ["The line at 87 cm⁻¹ is 74% as strong as the strongest, so the calculation's error could make them change places.", "A spectrum might not resolve the strongest and the line at 113.1 cm⁻¹. As one line, they would have an efficiency of 2522 × 10⁻⁹ per cm and steradian, but only vibrations that symmetry makes equal count as one line here.", "In the vibration at 111 cm⁻¹, with the largest move of an atom taken as 0.1 Å, the first-order changes of length include −0.03 to +0.15 Å for Zn–Sb (2.74 to 2.90 Å long, and changing most at 2.90) and −0.09 to +0.11 Å for Sr–Sb (3.22 to 3.76 Å long, and changing most at 3.76).", "For the three strongest lines, the sites with at least 15% of the kinetic energy are: Sb2 (49%) and Sb1 (28%) in the A1 line at 111 cm⁻¹; Zn (32%), Sr1 (27%) and Sr2 (23%) in the A1 line at 87 cm⁻¹; Sr1 (37%), Sr2 (25%) and Zn (19%) in the A1 line at 78 cm⁻¹. An element's sites are numbered in the structure's order.", "With a least direct gap of only 0.82 eV in r²SCAN+rVV10, the Raman strengths are rough, and in our test a gap of 1.2 eV gave ZnO the wrong strongest line. They grow fast as a gap narrows, so any error in the gap shows in them, and a laser of 2.33 eV that is near the real gap, or above it, gives other strengths, by resonance.", "Polar modes are given at their transverse frequencies, with only the Raman area that is scattered within about 15 cm⁻¹ of those. Their longitudinal and oblique waves scatter at other frequencies, up to 183 cm⁻¹, and are left out of the lines, the total and the shares.", "The remaining notes are on the crystal's structure and ground state.", "The crystal lies 23 meV per atom above another structure of this formula, one built by analogy with a form of Ba₂ZnSb₂, in space group Ibam."]}, "run_times": {"this_property": ["r²SCAN+rVV10 finite-difference Γ-point phonons with their ground state (10 atoms, 80 k-points): 2.7 min on 16 vCPUs (Intel Xeon).", "r²SCAN DFPT permittivity and Born charges with their ground state (10 atoms, 80 k-points, 640-point k-mesh for the density and further k-points of its own for the field's response): 3.0 min on 16 vCPUs (Intel Xeon).", "r²SCAN DFPT Raman tensors and χ⁽²⁾ with their ground state (10 atoms, 75 k-points, 486-point k-mesh for the density and further k-points of its own for the field's response): 40 min on 16 vCPUs (Intel Xeon).", "Together these used 12 vCPU-hours."]}}